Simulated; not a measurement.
{"formula": "InTaO4", "space_group": "P2/c", "property": "the elastic constants, and the bulk, shear and Young's moduli", "method": {"name": "small strains, starting from the crystal as relaxed in MS2", "program": "VASP 6.6.1", "run_in": "MS2", "as_run": ["VASP strained the relaxed crystal, in MS2."], "in_general": "The cell is strained slightly along each independent direction, its atoms are relaxed, and the elastic constants are read from the stresses, in the ground state's own method and magnetic order. The moduli are Hill's means for a dense polycrystal at 0 K. They say how a perfect crystal gives at first, and nothing of when it yields or breaks. Our DFT code, VASP or ABINIT gives the forces and stresses, and our own scripts fit the constants to them. Outside our DFT code they also relax the atoms, and they correct VASP's stress for its cutoff."}, "notes": ["VASP strained the relaxed crystal, in MS2."], "structure": {"cell": {"a": 4.838, "b": 5.804, "c": 5.16, "beta": 91.33}, "sites": [["In", "2e", 0, 0.1769, 0.25], ["Ta", "2f", 0.5, 0.6724, 0.25], ["O", "4g", 0.2408, 0.1198, 0.5995], ["O", "4g", 0.2854, 0.398, 0.0632]], "relaxed_in": "MS2", "starting_structure": "a measured one from the Crystallography Open Database"}, "values": {"bulk_modulus_in_GPa": 185, "shear_modulus_in_GPa": 73, "Young's_modulus_in_GPa": 192}, "notes_on_the_results": {"notes": ["Elastic constants in GPa (atoms relaxed under strains of about 1%, x along a and y in the plane of a and b): C₁₁ = 264, C₁₂ = 154, C₁₃ = 152, C₂₂ = 256, C₂₃ = 117, C₃₃ = 302, C₄₄ = 76.1, C₅₅ = 91.5, C₆₆ = 72.8, C₁₅ = 4.2, C₂₅ = −6.2, C₃₅ = 20.6, C₄₆ = −10.0.", "A polycrystal, by Hill's mean: bulk modulus 185 GPa, shear modulus 72.6 GPa, Young's modulus 192 GPa, Poisson's ratio 0.33."]}, "run_times": {"this_calculation": ["The learned potential PET-OMat, finite-difference Hessian to precondition DFT's relaxation, 9 runs (12 atoms): 10 to 21 s each on 4 vCPUs (AMD EPYC), summing to 2.7 min.", "VASP, MS2 relaxation in a fixed cell for the elastic constants, 9 runs (12 atoms, 150 k-points): from 4.4 min (2 steps) to 11 min (4 steps) on 16 vCPUs, summing to 65 min.", "Together these used 18 vCPU-hours."]}}